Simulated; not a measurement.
{"formula": "CuMnCr4Se8", "space_group": "F-43m", "property": "relaxed structure and formation energy", "method": {"name": "r²SCAN", "program": "dft", "known_error": "On magnetic metals in our tests, it missed measured formation enthalpies by 0.08 eV per atom and volumes by 2% on average. Its competing phases and elements may have used any of our builds. Put on one zero, their energies agreed within 0.13 meV per atom in nine of ten, but about one magnetic run in fifty ended in another state."}, "notes": ["A learned potential took the relaxation's first steps, and DFT finished it. No distortion of lower symmetry was looked for, except any that an order of spins or orbitals brings, so the crystal may be unstable against one.", "The hull is built from a list of measured and predicted phases of these elements, in the same method. Most of those were relaxed by a learned potential and then loosely by DFT, which in a few left the potential's cell as it was.", "In our tests the cohesive energies of 22 transition metals missed by 0.4 eV per atom on average, and a compound carries its elements' errors in proportion.", "The states at the Fermi level are averaged over about 0.1 eV.", "A label such as Se1 counts that element's sites, in the structure's order.", "Our list of phases has no other structure of this formula, so none was compared.", "Without a U, r²SCAN can turn an insulating sulfide or selenide with moments into a metal, as r²SCAN did GaV₄S₈ in our tests, though most such metals had no gap in HSE06 either.", "r²SCAN can give a metal moments that are too large, or that the real one lacks, and can choose the wrong order."], "caution": "Some of these results are doubtful; see the notes after them.", "values": {"formation_energy_eV_per_atom": -0.803, "energy_above_hull_meV_per_atom": 1, "cohesive_energy_eV_per_atom": 3.75, "band_gap_eV": 0.0, "states_at_fermi_level_per_eV_per_atom": 0.27, "unenhanced_sommerfeld_coefficient_mJ_per_K2_per_mol_of_atoms": 0.63, "density_g_per_cm3": 5.48, "volume_Å3_per_atom": 20.76, "magnetic_order": "ferromagnetic", "kind_of_order_is_decided_in_this_method": true, "net_moment_μB_per_formula_unit": 16.0, "dimensions_of_bonding": 3, "is_polar": false, "nearest_neighbours_Å": {"Cu–Se": 2.41, "Mn–Se": 2.46, "Cr–Se": 2.53}, "neighbours": {"Cu": "4 Se at 2.41 Å [CuSe₄ tetrahedron]", "Mn": "4 Se at 2.46 Å [MnSe₄ tetrahedron]", "Cr": "6 Se (3 at 2.53 and 3 at 2.55 Å) [CrSe₆ octahedron, angles 84 to 94°]", "Se1": "1 Mn at 2.46 Å and 3 Cr at 2.55 Å", "Se2": "1 Cu at 2.41 Å and 3 Cr at 2.53 Å"}, "shortest_distances_of_other_pairs_Å": {"Cr–Cr": 3.66}, "lowest_mixture_of_other_formulas": [{"formula": "CuMn3Cr8Se16", "space_group": "R3m", "share_of_atoms": 0.667, "formation_energy_eV_per_atom": -0.852, "structure_is_by_analogy": true}, {"formula": "CuCr2Se4", "space_group": "Fd-3m", "share_of_atoms": 0.333, "formation_energy_eV_per_atom": -0.709, "structure_is_from": "the Materials Project"}], "energy_above_that_mixture_meV_per_atom": 1}, "structure": {"cell": {"a": 10.514}, "sites": [["Cu", "4a", 0, 0, 0], ["Mn", "4c", 0.25, 0.25, 0.25], ["Cr", "16e", 0.6271, 0.6271, 0.6271], ["Se", "16e", 0.3851, 0.3851, 0.3851], ["Se", "16e", 0.8675, 0.8675, 0.8675]], "relaxed_in": "r²SCAN", "before_relaxation": {"source": "a guess, made by putting other elements into another crystal's structure, and relaxing or resizing it with learned potentials", "space_group": "F-43m", "cell": {"a": 10.529}, "sites": [["Cu", "4a", 0, 0, 0], ["Mn", "4c", 0.25, 0.25, 0.25], ["Cr", "16e", 0.6271, 0.6271, 0.6271], ["Se", "16e", 0.3853, 0.3853, 0.3853], ["Se", "16e", 0.8676, 0.8676, 0.8676]]}}, "notes_on_the_results": {"notes": ["Through its 4 Se, Cu shares corners with 12 Cr. Through its 4 Se, Mn shares corners with 12 Cr. Through its 6 Se, Cr shares edges with 6 Cr, and corners with 3 Cu and 3 Mn.", "The formation energy is relative to fcc Cu, antiferromagnetic δ-Mn (lower in r²SCAN than its usual form), antiferromagnetic bcc Cr and trigonal Se.", "The relaxed crystal is itself among the listed phases, one built by analogy with a form of CuNiCr₄Se₈.", "The Mn ions lie on a symmetry axis and, by a rough count from the net moment, may have their d level partly filled, and no run started from a Jahn–Teller distortion that alternates from ion to ion. So r²SCAN could have missed a gap that needs such a distortion, or an order of the orbitals or charges.", "Its Fermi level lies about 0.5 eV below a gap of about 0.5 eV, with 1 hole between them for every 14 atoms."]}, "run_times": {"relaxation_and_ground_state": ["The learned potential PET-OMat, first guess at the structure, which DFT may not use (14 atoms): 8 s on 4 vCPUs (Intel Xeon).", "r²SCAN single point, 3 runs (14 atoms, spin-polarised): from 21 s (3×3×3 k-mesh) to 32 s (6×6×6 k-mesh, light settings) on 4 vCPUs (AMD EPYC), summing to 81 s.", "r²SCAN single point, 10 runs (spin-polarised): from 18 s (14 atoms, 7×7×7 k-mesh) to 73 s (28 atoms, 108 k-points, light settings) on 16 vCPUs (AMD EPYC), summing to 7.0 min.", "r²SCAN relaxation, 2 runs (spin-polarised, 5 steps): 21 s (14 atoms, 5×5×5 k-mesh) and 42 s (28 atoms, 64 k-points) on 16 vCPUs (AMD EPYC).", "r²SCAN single point with band energies, 2 runs (14 atoms, 7×7×7 k-mesh, spin-polarised): 30 s (bands at 2 k-points) and 38 s (bands at 47 k-points) on 16 vCPUs (AMD EPYC).", "Together these used 2.6 vCPU-hours."]}}